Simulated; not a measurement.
{"formula": "Sr3CaMn2FeO10", "space_group": "I4mm", "property": "plasma frequency and Fermi velocity", "method": {"name": "r²SCAN+U (U = 1.7 eV on Mn and 2.5 eV on Fe)", "program": "The DFT code and BoltzTraP2 26.3.1", "known_error": "In our tests on 28 metals, its plasma frequencies missed the measured ones by 13% in the median and were mostly too high, most of all in the magnets Fe and FeSn, at 1.7 and 2.6 times the measured."}, "notes": ["BoltzTraP2 interpolated the bands from 273 irreducible k-points. The sums over the Fermi surface are at 300 K, without spin–orbit coupling. The plasma frequency is Drude's, unscreened. All electrons are taken to have one mean free path λ, which isn't calculated. Correlations that make electrons heavier are left out.", "These figures depend on the U, and this method can leave a real Mott insulator metallic.", "These are the figures of the magnetic order that is given, and can change much with that order.", "The remaining notes are on the crystal's structure and ground state.", "r²SCAN+U can choose the wrong magnetic order, or give one to a crystal that really has none."], "caution": "The crystal's structure or ground state is in some doubt; see the notes after the results.", "values": {"plasma_frequency_eV": 1.59, "rms_fermi_velocity_1e5_m_per_s": 3.58, "resistivity_times_mean_free_path_1e-16_ohm_m2": 77.3, "lowest_plasma_frequency_eV": 0.44, "highest_plasma_frequency_eV": 1.93, "resistivity_times_mean_free_path_along_best_axis_1e-16_ohm_m2": 53.5, "resistivity_times_mean_free_path_along_worst_axis_1e-16_ohm_m2": 716, "spin_polarisation_of_current_percent": 100}, "structure": {"cell": {"a": 3.802, "c": 27.574}, "sites": [["Sr", "2a", 0, 0, 0], ["Sr", "2a", 0, 0, 0.134], ["Sr", "2a", 0, 0, 0.4023], ["Ca", "2a", 0, 0, 0.2701], ["Mn", "2a", 0, 0, 0.5624], ["Mn", "2a", 0, 0, 0.8401], ["Fe", "2a", 0, 0, 0.7032], ["O", "2a", 0, 0, 0.4935], ["O", "2a", 0, 0, 0.6334], ["O", "2a", 0, 0, 0.7714], ["O", "2a", 0, 0, 0.909], ["O", "4b", 0, 0.5, 0.0639], ["O", "4b", 0, 0.5, 0.2044], ["O", "4b", 0, 0.5, 0.3377]], "relaxed_in": "r²SCAN+U (U = 1.7 eV on Mn and 2.5 eV on Fe)", "starting_structure": "a calculated one from the Materials Project"}, "ground_state": {"method": "r²SCAN+U", "program": "dft", "energy_above_hull_meV_per_atom": 41, "magnetic_order": "ferromagnetic", "kind_of_order_is_decided_in_this_method": false}, "notes_on_the_results": {"notes": ["The plasma frequency is 1.93 eV in the ab plane and 0.44 along c, with a root mean square of 1.59.", "The resistivity times λ is 53.5 × 10⁻¹⁶ Ω m² in the ab plane and 716 along c, with a harmonic mean of 77.3.", "The mean plasma frequency is 1.59 eV for the majority spin and 0.00 eV for the minority spin, which add in squares. In these sums the two spins have 0.09 and 0.00 states per eV and atom. With one relaxation time, the current's spin polarisation is 100%, in favour of the majority spin.", "The remaining notes are on the crystal's structure and ground state.", "Another structure of this formula, one from the Materials Project in space group I4mm too but with its atoms arranged differently, lies 13 meV per atom below the crystal.", "The magnetic order is undecided, since the lowest states are too close to rank with confidence.", "The Fe ions lie on a symmetry axis and, by a rough count from the net moment, may have their d level partly filled, and no run started from a Jahn–Teller distortion that alternates from ion to ion. So r²SCAN+U could have missed a gap that needs such a distortion, or an order of the orbitals or charges.", "The crystal comes out as a metal with its U, which suits insulators: a U favours moments, and an order of charges or orbitals that would open a gap can be missed."]}, "run_times": {"this_property": ["r²SCAN+U single point with band energies, 5 runs (17 atoms, 648 k-points, spin-polarised): from 43 s (bands at 51 k-points) to 2.6 min (bands at 273 k-points) on 16 vCPUs, summing to 7.0 min.", "BoltzTraP2, band interpolation and Boltzmann transport, 3 runs (17 atoms, 9 bands): from 3 s (51 irreducible k-points) to 3 s (273 irreducible k-points) on 4 vCPUs (AMD EPYC), summing to 9 s.", "Together these used 1.9 vCPU-hours."]}}